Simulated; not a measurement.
{"formula": "RhTe2", "space_group": "P-3m1", "property": "phonon-limited electrical resistivity", "method": {"name": "Harmonic phonons and their coupling to the electrons by linear response in r²SCAN, without spin–orbit coupling, and then the Boltzmann equation, whose result our own script scales to the converged plasma energy", "program": "dft", "known_error": "In our tests it gave 0.35 to 1.6 times the measured resistivities of 37 compounds, and typically 0.85 times."}, "notes": ["The mesh of phonons stands for a supercell 12 Å wide. The electrons' smearing of 0.4 eV, with which the phonons were calculated, can hide a weak charge-density wave. For the sums over the Fermi surface, the phonons and their coupling were interpolated onto a much denser mesh.", "The resistivity that is given without an axis is the inverse of the conductivity's mean over directions, the mean free path is a mean too, and the plasma energy a root mean square.", "In our tests on 20 superconductors, λ in r²SCAN was typically 1.5 times the value inferred from experiment.", "The remaining notes are on the crystal's structure and ground state.", "A real form can lie above another if it is made at high pressure or temperature. DFT can also misrank two forms, as r²SCAN puts rutile above anatase, and hcp Co above bcc."], "caution": "Some of these results are doubtful; see the notes after them.", "values": {"resistivity_300K_microohm_cm": 38, "resistivity_by_axis_300K_microohm_cm": {"a": 31, "c": 62}, "resistivity_rise_300K_percent_per_K": 0.35, "resistivity_77K_microohm_cm": 7.6, "resistivity_of_8nm_wire_along_best_of_three_axes_300K_microohm_cm": 46, "current_weighted_mean_free_path_300K_nm": 4.2, "drude_lifetime_300K_fs": 5.2, "electronic_thermal_conductivity_by_wiedemann_franz_300K_W_per_m_K": 20, "plasma_energy_eV": 5.0, "plasma_energy_by_axis_eV": {"a": 5.4, "c": 3.9}, "root_mean_square_fermi_speed_1e6_m_per_s": 0.64, "states_of_both_spins_at_fermi_level_per_eV_per_atom": 0.57, "electron_phonon_coupling_lambda": 0.85, "transport_electron_phonon_coupling": 0.84, "phonon_energy_below_which_half_of_the_transport_coupling_lies_meV": 8.9, "phonon_energy_below_which_half_of_the_resistivity_at_77K_lies_meV": 7.9}, "structure": {"cell": {"a": 3.922, "c": 5.405}, "sites": [["Rh", "1a", 0, 0, 0], ["Te", "2d", "1/3", "2/3", 0.254]], "relaxed_in": "r²SCAN+rVV10", "starting_structure": "a calculated one from the Materials Project"}, "ground_state": {"method": "r²SCAN+rVV10", "program": "dft", "energy_above_hull_meV_per_atom": 38, "magnetic_order": "none"}, "notes_on_the_results": {"notes": ["The values aren't for the structure given, but for the one to which it relaxes again in r²SCAN without dispersion forces, where its volume is 3.0% larger.", "The density of states is averaged over much less than 0.1 eV, and a mean over that range differs from it.", "In μΩ cm, the resistivity is 1207 times the transport coupling, λ_tr, over the square of the plasma energy in eV, times 0.98 for how fully 300 K excites the phonons, and times 0.94 for the rest: the current favours the states that scatter least, and the bands change within kT of the Fermi level. The rise with temperature and the value at 77 K are by Ziman's formula, which at 77 K lay 10 to 80% above the full Boltzmann equation in our tests.", "The wire is a square one along a, the best of three directions at right angles, whose walls scatter every electron diffusely. Wires in other directions may differ: in our two tests on cubic metals, they gave up to 7% more in NiAl, and about twice as much in ReO₃.", "The mean free path isn't scaled to the converged plasma energy, and its convergence with the mesh for the Fermi surface wasn't checked. With an eighth of the points on the mesh for the Fermi surface, the resistivity comes out 1% lower, and the wire's differs by 1%. The full mesh's density of states is within 3% of the converged one. The phonons' own mesh wasn't refined. At q = (0.5, 0, 0) and q = (0.5, 0, 0.5) in the reciprocal axes of the cell that is given, where a distortion would double the primitive cell, the phonons are merely interpolated, so an instability there could be missed.", "The remaining notes are on the crystal's structure and ground state.", "The crystal lies 38 meV per atom above another structure of this formula, one built by analogy with a form of IrTe₂, in space group C2/m."]}, "run_times": {"this_property": ["r²SCAN single point (3 atoms, 144 k-points): 3 s on 4 vCPUs (Intel Xeon 6975P-C).", "r²SCAN relaxation, 2 runs (3 atoms): 16 s (700 k-points, 6 steps) and 25 s (3,468 k-points, 5 steps) on 4 vCPUs.", "r²SCAN DFPT electron–phonon coupling with its ground state, Boltzmann resistivity and Eliashberg equations (3 atoms, 486 k-points, 18-point q-mesh, 9,216-point fine k- and q-mesh): 8.3 min on 16 vCPUs (AMD EPYC).", "Together these used 2.3 vCPU-hours."]}}